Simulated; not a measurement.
{"material": "amorphous SiO₂/largely crystalline HfO₂ with an oxide layer of 50% P and 50% W", "family": "dipole layers between amorphous silica and largely crystalline hafnia", "design": {"dopant": "W", "codopant": "P", "share": 50}, "added_cations_1e14_per_cm2": {"P": 3.63, "W": 3.63}, "method": "Learned potentials made this structure. NEP89 quenched the two films, and PET-MAD relaxed them, and then, with every mass set to 25 u, melted the middle of the stack at 5000 K, held it at 3200 K for 4.5 ps, cooled it to 1400 K in 9 ps and then to 100 K, and relaxed it. r²SCAN at 500 eV (PAW, Γ point, dipole correction) then relaxed it for up to 12 steps, towards 0.12 eV/Å. Atoms tagged 0 stayed where the potentials put them, and those tagged 2 moved as one body. The undoped stacks' and crystalline oxides' values were calculated beforehand in the DFT code, with the same PAW files. A threshold shift is the vacuum step of a blank, which is the same stack with a layer of HfO₂, less this stack's. In trials with P alone, no chain of bonds joined the silica to the hafnia in 3 of 16 cells. The shift of such a cell is that of two separate faces with the oxide between them, and not of a bonded gate stack.", "check_against_measurements": "This method missed its check: for six elements, differences between mean shifts were 0.32 V off, where 0.25 was allowed and predicting no change gives 0.44. That supports a large change's direction, and not its size. The other quantities are unchecked. No measured shift was compared for P. No measured shift was compared for W.", "limits": "There is no silicon channel, gate metal or fixed charge, and the layer was put at the interface by hand. The potentials have no explicit long-range electrostatics. PET-MAD's energies favour large dipoles more than r²SCAN's do, so it probably exaggerates differences between layers. The slab's free faces can set its gap. The melt's height is fixed by an assumed volume for each oxide, which the added thickness mostly repeats.", "note": "This is one small glass. Its step scatters from glass to glass by 0.6 to 1.2 V, depending on the layer, so only the mean of many is a prediction. A state's shares are as the DFT code divides it among the atoms, and another division would give other shares.", "zero_of_the_shifts": "The blank only adds HfO₂ to HfO₂, which should shift nothing, yet its vacuum step lies 0.26 ± 0.05 V from that of the stack with no layer, for an unknown cause. So the zero of these shifts is unsure by about that much, and those from the blank were mostly more negative than the measured ones.", "threshold_shift_of_all_cells_V": {"mean": -0.335, "standard_error": 0.097, "cells": 124, "mean_from_the_stack_with_no_layer": -0.058}, "r2SCAN": {"vacuum_step_hafnia_less_silica_eV": -0.938, "slab_gap_eV": 2.961, "highest_filled_state_shares": {"Si": 0.0, "O": 0.96, "Hf": 0.04, "W": 0.0, "P": 0.0}, "lowest_empty_state_shares": {"Si": 0.01, "O": 0.38, "Hf": 0.05, "W": 0.57, "P": 0.0}, "threshold_shift_V": -0.023, "largest_force_left_eV_per_angstrom": 0.095, "dopants": {"P": {"effective_coordination_number": 3.98, "oxygen_bond_angstrom": 1.534, "share_of_its_oxygens_on_Si": 0.06, "share_of_its_oxygens_on_Hf": 0.88}, "W": {"effective_coordination_number": 4.1, "oxygen_bond_angstrom": 1.806, "share_of_its_oxygens_on_Si": 0.19, "share_of_its_oxygens_on_Hf": 0.62}}, "Si_O_Si_bridges": 44, "oxygens_on_one_Si": 8, "O_O_bonds": 0}, "structure_from_the_learned_potentials": {"cell_angstrom": [10.5, 10.5, 31.0], "elements": "Si O Si O O Si Si O Si O O O O Si O Si O O O O Si O Si O O Si Si Si O O O O Si O O Si O O O Si O O O Si O Si O O O O O O O Si Si O O O O O O O Si Si Si O Si O O Si O O Hf Hf Hf Hf Hf O O O Hf Hf O Hf Hf O O O O O O Hf O O O O O O Hf Hf O Hf O O O O O O Hf O O O Hf O Hf O Hf Hf O O O O O Hf O Hf O O O O O Hf Hf O Hf Hf O O O O O O O O W O W O O P P O O W O O P O O O O O W O O P O O O O O O O O", "tags": "111100101001000000000101111000010101001010100010101100110001111111110011222122222111221121121212111112121112121222121121221212121221122121112122111111111111111111111111111111", "positions_angstrom": [[7.208, 4.802, 9.346], [8.525, 2.314, 14.117], [9.939, 1.564, 10.989], [9.766, 0.62, 12.349], [0.617, 8.298, 5.975], [5.634, 7.336, 8.655], [5.524, 4.352, 11.78], [6.863, 6.361, 9.105], [5.867, 10.102, 12.515], [8.092, 10.269, 8.051], [0.619, 5.64, 6.11], [4.684, 7.99, 9.782], [3.835, 1.949, 5.484], [0.667, 4.243, 6.94], [4.625, 6.351, 7.829], [8.202, 0.136, 6.456], [4.425, 3.103, 7.726], [7.179, 9.641, 5.644], [0.771, 4.534, 8.539], [8.822, 2.155, 8.685], [4.677, 1.736, 8.564], [6.049, 4.091, 10.241], [8.435, 2.931, 7.318], [2.321, 9.413, 10.128], [9.917, 4.937, 12.828], [3.13, 5.962, 11.654], [4.194, 1.789, 11.611], [1.352, 7.004, 6.57], [7.817, 1.752, 6.334], [5.42, 7.312, 5.483], [9.778, 3.491, 6.618], [9.978, 9.258, 10.429], [3.579, 0.453, 6.127], [6.701, 4.146, 12.878], [2.006, 3.444, 6.508], [3.598, 8.63, 10.807], [9.753, 10.49, 5.976], [1.272, 7.04, 8.204], [2.883, 7.553, 11.754], [5.799, 8.831, 6.049], [5.623, 1.165, 12.129], [2.869, 7.014, 6.022], [1.085, 10.423, 14.011], [7.788, 0.97, 9.099], [6.238, 1.427, 8.888], [0.658, 9.84, 6.472], [8.468, 4.801, 10.337], [2.009, 0.063, 5.918], [0.224, 5.899, 10.564], [0.725, 9.852, 8.081], [8.424, 0.812, 10.571], [4.585, 9.47, 11.766], [3.978, 0.544, 7.705], [3.627, 3.347, 6.33], [9.0, 9.727, 11.712], [0.647, 0.986, 10.1], [5.976, 8.555, 7.642], [4.214, 4.76, 5.731], [7.401, 4.099, 7.841], [9.499, 8.518, 12.72], [7.346, 9.605, 12.016], [3.975, 1.698, 10.014], [9.797, 4.738, 11.255], [1.288, 5.835, 9.353], [2.154, 1.064, 13.737], [4.306, 3.323, 12.047], [0.823, 9.909, 9.695], [1.179, 2.388, 13.999], [4.566, 9.791, 5.566], [4.319, 6.324, 6.226], [10.155, 3.114, 11.127], [2.716, 5.598, 10.086], [6.814, 4.441, 23.985], [9.402, 2.688, 25.084], [4.151, 9.69, 25.076], [5.157, 4.933, 19.178], [9.404, 9.687, 25.081], [8.255, 0.941, 25.509], [5.405, 6.188, 23.501], [2.684, 6.19, 23.696], [1.568, 4.441, 23.988], [7.426, 9.456, 21.019], [2.034, 7.923, 21.928], [7.103, 2.715, 21.007], [9.401, 6.186, 25.083], [5.446, 4.443, 25.46], [7.892, 2.377, 19.142], [6.063, 10.012, 19.562], [0.195, 7.943, 25.45], [0.933, 9.72, 18.969], [8.578, 6.134, 19.672], [1.568, 7.941, 23.98], [4.078, 5.881, 20.646], [8.254, 4.441, 25.512], [0.113, 6.768, 17.324], [0.194, 4.436, 25.458], [2.628, 2.528, 17.127], [10.219, 4.751, 15.452], [9.1, 6.266, 15.886], [1.578, 0.901, 17.669], [8.024, 8.503, 19.294], [6.817, 7.936, 23.982], [7.457, 5.02, 15.425], [2.681, 2.693, 23.7], [0.053, 4.997, 20.901], [4.071, 4.54, 17.564], [9.298, 2.558, 21.333], [0.156, 2.683, 23.502], [0.528, 8.698, 20.871], [7.936, 6.186, 23.69], [9.426, 10.325, 20.673], [5.402, 2.699, 23.5], [6.818, 0.94, 23.982], [2.681, 9.691, 23.688], [9.971, 0.985, 14.661], [5.444, 0.942, 25.449], [4.176, 7.289, 21.851], [0.091, 5.411, 18.915], [8.255, 7.933, 25.509], [7.89, 6.936, 17.386], [7.93, 2.692, 23.695], [3.004, 7.944, 25.507], [6.991, 0.851, 21.768], [4.152, 2.692, 25.086], [9.325, 7.898, 21.59], [1.565, 0.94, 23.982], [0.588, 1.995, 19.183], [3.004, 0.939, 25.508], [6.413, 7.952, 21.856], [0.153, 9.692, 23.496], [5.445, 7.941, 25.453], [1.003, 4.415, 14.057], [1.511, 8.197, 17.777], [3.004, 4.444, 25.517], [4.153, 6.191, 25.086], [9.061, 5.895, 21.727], [5.404, 9.686, 23.493], [2.27, 5.22, 12.767], [2.42, 4.568, 15.668], [7.473, 4.55, 21.849], [0.16, 6.186, 23.503], [6.828, 4.384, 18.171], [0.195, 0.936, 25.456], [7.927, 9.688, 23.7], [4.416, 9.503, 18.982], [3.56, 8.221, 14.982], [10.39, 1.372, 20.695], [2.288, 9.782, 16.658], [0.046, 1.116, 16.507], [9.162, 8.41, 14.23], [7.633, 7.1, 18.856], [4.077, 8.864, 20.649], [5.001, 9.688, 17.015], [7.174, 3.459, 14.612], [1.255, 0.852, 21.714], [8.84, 9.831, 14.727], [2.695, 4.063, 17.066], [5.582, 9.877, 14.133], [3.384, 0.828, 14.798], [9.289, 4.139, 18.028], [8.016, 7.444, 14.495], [5.678, 2.743, 15.006], [4.184, 9.741, 15.402], [3.43, 8.018, 18.314], [4.753, 5.77, 11.824], [7.947, 3.362, 17.929], [1.722, 4.602, 18.145], [10.33, 7.773, 14.991], [0.905, 7.258, 19.593], [7.826, 2.66, 16.601], [5.419, 3.336, 20.262], [3.418, 0.431, 18.936], [6.174, 6.784, 19.202], [2.854, 1.183, 12.289]]}, "structure_after_r2SCAN": {"cell_angstrom": [10.5, 10.5, 31.0], "elements": "Si O Si O O Si Si O Si O O O O Si O Si O O O O Si O Si O O Si Si Si O O O O Si O O Si O O O Si O O O Si O Si O O O O O O O Si Si O O O O O O O Si Si Si O Si O O Si O O Hf Hf Hf Hf Hf O O O Hf Hf O Hf Hf O O O O O O Hf O O O O O O Hf Hf O Hf O O O O O O Hf O O O Hf O Hf O Hf Hf O O O O O Hf O Hf O O O O O Hf Hf O Hf Hf O O O O O O O O W O W O O P P O O W O O P O O O O O W O O P O O O O O O O O", "tags": "111100101001000000000101111000010101001010100010101100110001111111110011222122222111221121121212111112121112121222121121221212121221122121112122111111111111111111111111111111", "positions_angstrom": [[7.224, 4.806, 9.343], [8.582, 2.381, 14.118], [9.959, 1.582, 10.968], [9.798, 0.662, 12.342], [0.617, 8.298, 5.975], [5.634, 7.336, 8.655], [5.568, 4.374, 11.777], [6.863, 6.361, 9.105], [5.908, 10.104, 12.507], [8.092, 10.269, 8.051], [0.619, 5.64, 6.11], [4.691, 8.001, 9.775], [3.835, 1.949, 5.484], [0.667, 4.243, 6.94], [4.625, 6.351, 7.829], [8.202, 0.136, 6.456], [4.425, 3.103, 7.726], [7.179, 9.641, 5.644], [0.771, 4.534, 8.539], [8.822, 2.155, 8.685], [4.677, 1.736, 8.564], [6.083, 4.081, 10.241], [8.435, 2.931, 7.318], [2.35, 9.439, 10.119], [9.963, 4.932, 12.812], [3.166, 5.978, 11.626], [4.243, 1.805, 11.605], [1.352, 7.004, 6.57], [7.817, 1.752, 6.334], [5.42, 7.312, 5.483], [9.778, 3.491, 6.618], [10.01, 9.274, 10.43], [3.579, 0.453, 6.127], [6.773, 4.22, 12.853], [2.006, 3.444, 6.508], [3.616, 8.65, 10.805], [9.753, 10.49, 5.976], [1.272, 7.04, 8.204], [2.896, 7.563, 11.736], [5.799, 8.831, 6.049], [5.674, 1.158, 12.083], [2.869, 7.014, 6.022], [1.129, 10.462, 13.997], [7.788, 0.97, 9.099], [6.238, 1.427, 8.888], [0.658, 9.84, 6.472], [8.498, 4.819, 10.312], [2.009, 0.063, 5.918], [0.243, 5.92, 10.557], [0.725, 9.852, 8.081], [8.444, 0.814, 10.564], [4.626, 9.46, 11.765], [3.978, 0.544, 7.705], [3.627, 3.347, 6.33], [9.042, 9.753, 11.715], [0.67, 1.005, 10.083], [5.976, 8.555, 7.642], [4.214, 4.76, 5.731], [7.401, 4.099, 7.841], [9.588, 8.581, 12.742], [7.392, 9.602, 12.017], [3.985, 1.723, 10.015], [9.822, 4.748, 11.239], [1.299, 5.835, 9.346], [2.214, 1.089, 13.731], [4.373, 3.328, 12.07], [0.848, 9.927, 9.691], [1.247, 2.425, 13.985], [4.566, 9.791, 5.566], [4.319, 6.324, 6.226], [10.18, 3.131, 11.088], [2.732, 5.599, 10.069], [6.818, 4.646, 23.984], [9.406, 2.893, 25.082], [4.155, 9.895, 25.075], [5.212, 5.157, 19.147], [9.408, 9.892, 25.08], [8.259, 1.146, 25.508], [5.409, 6.394, 23.499], [2.687, 6.395, 23.694], [1.572, 4.646, 23.986], [7.544, 9.621, 21.036], [2.041, 8.11, 21.914], [7.151, 2.899, 21.006], [9.405, 6.392, 25.081], [5.449, 4.648, 25.458], [7.879, 2.576, 19.122], [6.146, 10.092, 19.572], [0.199, 8.148, 25.448], [1.053, 9.778, 18.916], [8.63, 6.289, 19.669], [1.572, 8.146, 23.978], [4.137, 6.076, 20.648], [8.257, 4.646, 25.51], [0.21, 6.796, 17.317], [0.198, 4.641, 25.456], [2.73, 2.585, 17.14], [10.271, 4.823, 15.415], [9.168, 6.332, 15.893], [1.676, 0.948, 17.658], [8.172, 8.678, 19.298], [6.821, 8.141, 23.98], [7.505, 5.13, 15.395], [2.684, 2.898, 23.698], [0.077, 5.155, 20.934], [4.075, 4.679, 17.59], [9.324, 2.761, 21.274], [0.16, 2.888, 23.5], [0.577, 8.805, 20.775], [7.939, 6.392, 23.688], [9.579, 10.512, 20.659], [5.406, 2.904, 23.499], [6.822, 1.146, 23.98], [2.684, 9.896, 23.687], [10.035, 1.056, 14.656], [5.448, 1.147, 25.447], [4.179, 7.468, 21.861], [0.142, 5.492, 18.933], [8.258, 8.139, 25.508], [8.002, 7.119, 17.378], [7.934, 2.897, 23.693], [3.008, 8.149, 25.505], [7.06, 1.024, 21.754], [4.155, 2.897, 25.084], [9.362, 8.086, 21.58], [1.569, 1.145, 23.98], [0.675, 2.059, 19.167], [3.008, 1.144, 25.506], [6.477, 8.162, 21.852], [0.157, 9.897, 23.494], [5.449, 8.146, 25.451], [1.064, 4.443, 14.045], [1.629, 8.227, 17.736], [3.008, 4.649, 25.515], [4.157, 6.396, 25.084], [9.081, 6.079, 21.73], [5.408, 9.891, 23.492], [2.327, 5.222, 12.744], [2.449, 4.6, 15.679], [7.51, 4.738, 21.853], [0.164, 6.391, 23.501], [6.838, 4.572, 18.09], [0.198, 1.141, 25.454], [7.931, 9.893, 23.698], [4.535, 9.56, 18.939], [3.632, 8.24, 14.92], [10.488, 1.582, 20.732], [2.412, 9.825, 16.626], [0.16, 1.18, 16.487], [9.246, 8.481, 14.249], [7.733, 7.294, 18.843], [4.102, 8.984, 20.611], [5.115, 9.657, 16.98], [7.241, 3.553, 14.6], [1.371, 1.154, 21.76], [8.912, 9.899, 14.743], [2.735, 4.119, 17.084], [5.636, 9.907, 14.122], [3.449, 0.853, 14.781], [9.289, 4.315, 17.978], [8.105, 7.509, 14.484], [5.733, 2.853, 14.971], [4.231, 9.75, 15.395], [3.522, 8.043, 18.3], [4.787, 5.788, 11.788], [7.946, 3.531, 17.896], [1.73, 4.607, 18.158], [10.411, 7.86, 15.025], [0.983, 7.333, 19.564], [7.85, 2.796, 16.584], [5.496, 3.594, 20.247], [3.568, 0.509, 18.856], [6.257, 7.015, 19.167], [2.908, 1.191, 12.282]]}, "run_times": ["melt and quench of 2 cells with the learned potential PET-MAD, 64 runs (174 atoms): 2,220 to 6,675 s each on 4 vCPUs (AMD EPYC, Intel Xeon).", "r²SCAN relaxation, 128 runs (174 atoms): 137 to 687 s each on 16 vCPUs (AMD EPYC, Intel Xeon).", "HSE06 single point, 4 runs (174 atoms): 412 to 804 s each on 16 vCPUs (AMD EPYC, Intel Xeon)."]}